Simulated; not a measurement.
{"formula": "Sr2Ru3O10", "space_group": "P-1", "property": "band gap", "method": {"name": "HSE06, without phonons or spin–orbit coupling", "program": "dft", "known_error": "In our one test on a magnet of a 4d or 5d metal HSE06's gap was about 2 eV wider than the measured one, and in 44 magnetic insulators of 3d metals it missed by 0.7 eV on average."}, "notes": ["Whether the gap is direct is judged in the zone of the magnetic cell, which is twice as large as the crystal's primitive cell and folds its bands.", "The remaining notes are on the crystal's structure and ground state.", "r²SCAN can choose the wrong magnetic order, or give one to a crystal that really has none."], "caution": "Some of these results are doubtful; see the notes after them.", "values": {"band_gap_eV": 1.5, "gap_type": "indirect", "least_direct_gap_eV": 1.63}, "structure": {"cell": {"a": 5.873, "b": 6.193, "c": 6.404, "alpha": 75.56, "beta": 89.77, "gamma": 62.87}, "sites": [["Sr", "2i", 0.3208, 0.3408, 0.8522], ["Ru", "1a", 0, 0, 0], ["Ru", "2i", 0.2526, 0.9964, 0.5002], ["O", "2i", 0.1112, 0.7607, 0.5566], ["O", "2i", 0.1434, 0.6638, 0.0792], ["O", "2i", 0.259, 0.9994, 0.1972], ["O", "2i", 0.2714, 0.974, 0.8086], ["O", "2i", 0.3807, 0.2419, 0.4621]], "relaxed_in": "r²SCAN", "starting_structure": "a calculated one from the Materials Project"}, "ground_state": {"method": "r²SCAN", "program": "dft", "energy_above_hull_meV_per_atom": 80, "band_gap_eV": 0.36, "magnetic_order": "antiferromagnetic"}, "notes_on_the_results": {"notes": ["HSE06 can hold up moments and open a false gap in a compound of a 4d or 5d metal that is really a metal, as many ruthenates and molybdates are.", "The remaining notes are on the crystal's structure and ground state.", "The crystal's relaxation began in space group C2/m with 15 atoms in the primitive cell, and didn't keep that symmetry.", "The ground state leaves out spin–orbit coupling, which is strong on Ru, and can change or remove the moments, and with them the order and any gap."]}, "run_times": {"this_property": ["HSE06 single point with band energies (30 atoms, 18 k-points, bands at 5 k-points, spin-polarised): 16 min on 16 vCPUs (Intel Xeon)."]}}